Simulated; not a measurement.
{"material": "A free film of polar orthorhombic (Pca2₁) ZrO2 with (011) faces, 8 layers of cations thick, with its lattice free, with 1 × (OH⁻ added on the polarisation's positive face and H⁺ added on its negative one) in the cell", "series": ["A free film of polar orthorhombic (Pca2₁) ZrO2 with (011) faces, 8 layers of cations thick, with 1 × (OH⁻ added on the polarisation's positive face and H⁺ added on its negative one) in the cell. What changes is the strain.", "A free film of polar orthorhombic (Pca2₁) ZrO2 with (011) faces, 8 layers of cations thick, with its lattice free. What changes is what cancels the polarisation's bound charge.", "A free film of a compound in the phase polar orthorhombic (Pca2₁) with (011) faces, 8 layers of cations thick, with its lattice free, with 1 × (OH⁻ added on the polarisation's positive face and H⁺ added on its negative one) in the cell. What changes is the compound."], "method": "Plane-wave PAW DFT in VASP 6.6.1, with static nuclei and a 600 eV cutoff, on a neutral periodic film of Zr16O33H2 with 14 Å of vacuum and a dipole correction. It was cut from the crystal's r²SCAN+rVV10 structure (indexed on a cell of 5.273, 5.062 and 5.085 Å at 90.0°, 90.0° and 90.0°), with a face of 5.273 × 7.175 Å at 90.0°. Energies are on a 2×1 k-mesh that is shifted off Γ. Levels are on a 2×2 one with Γ, which can miss a band's edge, and so are HSE06's energies, as differences from r²SCAN+rVV10's. One-shot HSE06 is HSE06's energy and levels on r²SCAN+rVV10's orbitals, without self-consistency. There is no vibrational energy, substrate or electrode. It began as the film that was found at that lattice with the help of the learned potential PET-MAD, whose search is in its own record, and r²SCAN+rVV10 then relaxed its atoms and its face's cell, with steps from PET-MAD. Areas are those before that, and its bonds are compared with the crystal's with that strain undone. Every atom was free, with no symmetry. The other functionals' values are single points on that structure and on its crystal's. By our own marks, a film keeps its phase if at most a twentieth of its middle layers' bonds break, as few are new, and as vectors they lie within 0.35 Å of the crystal's on average. A bond that moves by over 1.2 Å counts as broken.", "known_errors": ["We have no measured energy for this sort of ending.", "The crystals' ionisation energies in HSE06, one-shot or self-consistent, against 9 from photoemission on oxides and GaN: 7% off on average (our mark is 10%), and 3 are too large in size; the changes between them are 71% off (mark 50%), and 24 of 27 go the right way. This missed our marks.", "A search with twice the effort, from another seed, found a lower form, by over 0.02 J/m², in 3 of 34 films with an ending or moved ions that keep their phase. The largest gain was 0.09 J/m², or 8% of their mean surface energy.", "The records give the forms so found, but a film with no such start may have missed as much.", "With hydrogen on the faces, the levels depend on which of several nearly tied arrangements is lowest. In 33 of our first 94 watered films with several forms, those within 0.1 eV of each other differed by over 0.5 eV in the vacuum's step, and by up to 1.9 eV, or 30% of an ionisation energy.", "In PBEsol, Quantum ESPRESSO's energies for each area differ from VASP's by 1.1% on average, in 82 of our bare films.", "On average over the 319 of our bare ZrO2 films that had both, one-shot HSE06 differs from self-consistent HSE06 by 0.2% in the energy for each area, +0.05 eV (+0.6%) in the ionisation energy and +0.12 eV (+2.4%) in the gap."], "doubts": ["Some of these results are doubtful; see the notes after them."], "thickness_at_the_crystal's_density_nm": 1.43, "r²SCAN+rVV10_phase": "Of the 81 bonds that its middle has as cut, it has broken 0, and it has made 1 new. As vectors they lie 0.13 Å from the crystal's. The coordination there is 6.7. So it keeps its phase.", "energies": {"about": "The film's energy over that of its crystal and the gases, for the area of its two faces, so it's their mean. The cell takes up 1 H2O, as free molecules at 0 K.", "surface_energy_J_per_m2": {"r²SCAN+rVV10": 1.297, "r²SCAN": 1.096, "PBEsol": 0.999, "LDA": 1.134, "one-shot HSE06": 1.01, "HSE06": 1.008, "spread_as_percent_of_the_main_value": 23}, "the_compound's_usual_phase": "monoclinic (P2₁/c)", "the_film's_energy_over_that_phase's_crystal_and_the_gases_meV_per_cation": {"r²SCAN+rVV10": 417.6, "r²SCAN": 373.5, "PBEsol": 347.3, "LDA": 375.0, "one-shot HSE06": 360.4, "HSE06": 360.1}, "its_own_crystal's_part_of_that_meV_per_cation": {"r²SCAN+rVV10": 34.8, "r²SCAN": 50.0, "PBEsol": 52.3, "LDA": 40.1, "one-shot HSE06": 62.4, "HSE06": 62.7}, "energy_of_the_change_from_the_bare_film_eV": {"for": "each pair of charges", "r²SCAN+rVV10": 0.129, "r²SCAN": 0.382, "PBEsol": 0.59, "LDA": 0.197, "one-shot HSE06": 0.704, "HSE06": 0.723, "methods_agree_on_the_sign": "yes"}}, "r²SCAN+rVV10_stress": {"principal_strains_percent": [0.66, -2.36], "energy_gained_by_freeing_the_lattice_meV_per_cation": 12.5}, "r²SCAN+rVV10_polarisation": {"the_crystal's_bound_charge_by_formal_charges": "0.91 e on each face of the cell (39 μC/cm²), positive on the bottom", "opposite_charge_of_the_moved_ions_e": 1, "cations'_mean_shift_against_the_anions_along_x_y_and_the_normal_A": {"in_the_crystal": [0.0, 0.205, -0.204], "in_the_film's_middle": [0.004, 0.236, -0.226]}, "about_that_shift": "The film's is the crystal's, plus the mean change in each middle cation's offset from the centre of the 8 anions that are its nearest in the unstrained crystal.", "that_shift_in_the_middle_along_the_crystal's_as_percent_of_it": 113}, "levels_eV": {"the_top's_vacuum_over_the_bottom's": {"r²SCAN+rVV10": -0.85, "r²SCAN": -0.86, "PBEsol": -0.73, "LDA": -0.69, "HSE06": -1.0}, "about_the_edges": "Against the vacuum beside each face. The film's own edges are its last filled and first empty levels, wherever in the film they lie. The crystal's edges are those of the bulk, placed by the mean potential at the middle layers' cations, so they leave out surface states and confinement.", "the_film's_own_edges": {"r²SCAN+rVV10": {"top": {"ionisation_energy": 6.2, "electron_affinity": 2.06}, "bottom": {"ionisation_energy": 7.05, "electron_affinity": 2.91}, "gap": 4.14}, "one-shot HSE06": {"top": {"ionisation_energy": 6.95, "electron_affinity": 1.62}, "bottom": {"ionisation_energy": 7.8, "electron_affinity": 2.47}, "gap": 5.34}, "HSE06": {"top": {"ionisation_energy": 6.82, "electron_affinity": 1.66}, "bottom": {"ionisation_energy": 7.82, "electron_affinity": 2.66}, "gap": 5.16}}, "the_crystal's_edges": {"r²SCAN+rVV10": {"top": {"ionisation_energy": 6.3, "electron_affinity": 1.92}, "bottom": {"ionisation_energy": 7.15, "electron_affinity": 2.77}, "gap": 4.38}, "one-shot HSE06": {"top": {"ionisation_energy": 7.05, "electron_affinity": 1.44}, "bottom": {"ionisation_energy": 7.9, "electron_affinity": 2.29}, "gap": 5.61}, "HSE06": {"top": {"ionisation_energy": 6.97, "electron_affinity": 1.46}, "bottom": {"ionisation_energy": 7.97, "electron_affinity": 2.46}, "gap": 5.5}}}, "r²SCAN+rVV10_structure": {"about": "Coordinations are Hoppe's effective ones, with their weighted bond lengths. An anion's charge is Bader's, with its hydrogens'. A face's anions are those down to 1.2 Å under its outer layer of cations.", "space_group_within_0.05_A": "P1", "its_cut_leaves_two_like_faces": false, "the_crystal": {"coordination": 6.8, "bond_A": 2.148, "bader_charge_e": 2.68, "anions": ["4 O on 3 cations at 2.12 Å, -1.33 e", "4 O on 4 cations at 2.19 Å, -1.35 e"]}, "layers_of_cations_from_the_top": {"coordination": [5.3, 6.8, 6.7, 6.7, 6.7, 6.8, 6.5, 5.6], "bond_A": [2.09, 2.15, 2.141, 2.142, 2.144, 2.15, 2.138, 2.087], "bader_charge_e": [2.62, 2.69, 2.67, 2.68, 2.67, 2.67, 2.66, 2.62]}, "spacings_between_them_A": [1.638, 1.891, 1.771, 1.851, 1.756, 2.008, 1.39], "their_changes_from_the_crystal's_percent": [-8.7, 5.4, -1.2, 3.2, -2.1, 12.0, -22.5], "each_face's_anions_and_any_foreign_ones_inside": {"top": ["1 O on 2 cations at 2.05 Å, -1.30 e", "3 O on 3 cations at 2.12 Å, -1.31 e", "1 OH on 2 cations at 2.22 Å, -0.72 e"], "bottom": ["1 O on 2 cations at 1.99 Å, -1.27 e", "3 O on 3 cations at 2.10 Å, -1.30 e", "1 OH on 1 cation at 1.94 Å, -0.64 e"]}, "cell_A": [[5.308, -0.006, 0.0], [-0.008, 7.006, 0.0], [0.0, 0.0, 29.9]], "fractional_positions": {"O": "0.3999 0.9742 0.7665; 0.2752 0.5010 0.7491; 0.8767 0.8879 0.7455; 0.7426 0.4585 0.7403; 0.1328 0.2112 0.7037; 0.2314 0.7557 0.6876; 0.6327 0.1428 0.6852; 0.7268 0.7190 0.6776; 0.3627 0.4641 0.6455; 0.8670 0.3987 0.6283; 0.2654 0.0073 0.6264; 0.7652 0.9650 0.6157; 0.1282 0.7161 0.5846; 0.6259 0.6428 0.5658; 0.2331 0.2606 0.5656; 0.7340 0.2186 0.5564; 0.3744 0.9636 0.5260; 0.2680 0.5160 0.5049; 0.8797 0.8895 0.5047; 0.7613 0.4702 0.4962; 0.1289 0.2166 0.4662; 0.6137 0.1230 0.4470; 0.2424 0.7690 0.4426; 0.7417 0.7181 0.4329; 0.8615 0.3600 0.3953; 0.3104 0.4722 0.3925; 0.2522 0.0277 0.3808; 0.7526 0.9741 0.3697; 0.6736 0.6056 0.3362; 0.1745 0.7381 0.3311; 0.2610 0.2612 0.3160; 0.7759 0.2453 0.3140; 0.9972 0.9438 0.2551", "H": "0.0132 0.9112 0.7663; 0.0625 0.8563 0.2335", "Zr": "0.4609 0.2360 0.7395; 0.5179 0.7233 0.7373; 0.0156 0.4930 0.6905; 0.9672 0.9752 0.6767; 0.4656 0.7398 0.6225; 0.5305 0.2335 0.6182; 0.0301 0.9956 0.5622; 0.9639 0.4803 0.5601; 0.4697 0.2429 0.5025; 0.5373 0.7388 0.4959; 0.0333 0.5065 0.4468; 0.9610 0.9955 0.4342; 0.4684 0.7562 0.3787; 0.5310 0.2403 0.3679; 0.0096 0.4746 0.3364; 0.0287 0.0217 0.3172"}}, "notes_on_the_results": {"doubts": ["The bare film leaves this phase, so the energy of the change from it includes that, and is only rough. "]}, "run_times": ["a crystal's r²SCAN+rVV10 relaxation in VASP, with steps from PET-MAD, 10 runs (12 to 24 atoms): 274 to 1,537 s each on 16 vCPUs (AMD EPYC, Intel Xeon).", "a search of the faces with the learned potential PET-MAD, 5 runs (48 to 51 atoms): 328 to 657 s each on 16 vCPUs (AMD EPYC).", "a film's r²SCAN+rVV10 relaxation in VASP, with steps from PET-MAD, 13 runs (48 to 51 atoms): 364 to 2,291 s each on 16 vCPUs (AMD EPYC, Intel Xeon).", "relaxations with the learned potential PET-MAD, 4 runs (48 to 51 atoms): 33 to 138 s each on 8 vCPUs (AMD EPYC, Intel Xeon).", "a film's single points in VASP, in r²SCAN+rVV10, r²SCAN, PBEsol and the LDA, with Bader's charges by critic2, 2 runs (48 to 51 atoms): 439 to 863 s each on 16 vCPUs (AMD EPYC).", "a film's one-shot HSE06 single point in VASP, after one in r²SCAN+rVV10, 2 runs (48 to 51 atoms): 943 to 1,127 s each on 16 vCPUs (AMD EPYC).", "a film's HSE06 single point in VASP, after one in r²SCAN+rVV10, 2 runs (48 to 51 atoms): 4,201 to 5,726 s each on 32 vCPUs (AMD EPYC, Intel Xeon).", "a crystal's single points in VASP, in r²SCAN+rVV10, r²SCAN, PBEsol and the LDA, with Bader's charges by critic2 (12 atoms): 174 s on 8 vCPUs (AMD EPYC).", "a crystal's one-shot HSE06 single point in VASP, after one in r²SCAN+rVV10, 3 runs (12 atoms): 171 to 197 s each on 8 vCPUs (AMD EPYC).", "a crystal's HSE06 single point in VASP, after one in r²SCAN+rVV10, 3 runs (12 atoms): 850 to 1,197 s each on 32 vCPUs (AMD EPYC).", "a crystal's single points in VASP, in r²SCAN+rVV10, r²SCAN, PBEsol and the LDA, with Bader's charges by critic2, 2 runs (12 atoms): 179 to 240 s each on 16 vCPUs (AMD EPYC).", "a crystal's r²SCAN+rVV10 relaxation in VASP, with steps from PET-MAD, 2 runs (12 atoms): 330 to 446 s each on 8 vCPUs (Intel Xeon).", "a molecule's r²SCAN+rVV10 relaxation in VASP, and its single points in the other functionals (3 atoms): 457 s on 16 vCPUs (AMD EPYC)."]}